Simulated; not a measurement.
{"formula": "Ca3Cu6Ga5", "space_group": "Immm", "property": "orbital make-up of the electronic states", "method": {"name": "r²SCAN, with Löwdin's projections of the states", "program": "our DFT code", "known_error": "In our tests on 61 crystals, our DFT code and VASP agreed within 0.05 eV on a centre and 1 point on a share nine times in ten, but another choice of orbitals often changes a share by 10 to 60% of itself, and typically moves a centre by 0.1 eV, or by 0.3 for an early metal's d and 0.7 for a metal's p."}, "notes": ["Our DFT code projects the states on free atoms' orbitals, made orthogonal by Löwdin's method, and our own script averages over energy, so counts and shares are approximate.", "A shell's centre is the mean energy of the middle 80% of its filled states, over all its element's atoms, and its marks are the means around their 10% and 90% points. Its count includes its share of the bonds, so a formally empty shell has one too.", "Energies are from the Fermi level, and states are counted down to −12 eV, or −17 for Ga 4s and Ga 4p. A shell may have gaps between its marks, so its centre is a mean and needn't be a level. Weight in a distant band can pull a mark far out, and the centre too.", "Densities of states are of both spins, and are converged to about 5%, except beside narrow peaks and in dips. Those at the Fermi level are averaged over about 0.1 eV, so beside a steep edge they take in its tail.", "The rest of the states lies in shells that aren't named, such as most elements' outer s, or in no orbital, as between the atoms. Most metals' empty p shells aren't projected on, so their neighbours' counts and shares take in part of that weight.", "The empty d shell of Ca is projected on for the shares, and not for the counts.", "The d shell of Ca is wide enough to take in part of the neighbours' states, so its weight at the Fermi level can be too high."], "structure": {"cell": {"a": 4.234, "b": 8.972, "c": 12.456}, "sites": [["Ca", "2a", 0, 0, 0], ["Ca", "4i", 0, 0, 0.3074], ["Cu", "4h", 0, 0.2039, 0.5], ["Cu", "8l", 0, 0.2796, 0.1189], ["Ga", "2d", 0.5, 0, 0.5], ["Ga", "8l", 0, 0.3442, 0.3274]], "relaxed_in": "r²SCAN", "starting_structure": "a calculated one from the Alexandria database"}, "values": {"filled_shells": {"Cu 3d": {"electrons_per_atom": 9.7, "centre_eV": -3.3, "lower_mark_eV": -4.1, "upper_mark_eV": -2.4}, "Ga 4s": {"electrons_per_atom": 1.4, "centre_eV": -6.45, "lower_mark_eV": -8.6, "upper_mark_eV": -1.8}, "Ga 4p": {"electrons_per_atom": 2.8, "centre_eV": -2.64, "lower_mark_eV": -6.0, "upper_mark_eV": -0.4}}, "states_at_the_fermi_level_per_eV_per_atom": 0.37, "mean_states_per_eV_per_atom_in_ranges_from_the_fermi_level": {"−1.5 to 0 eV": 0.41, "−0.3 to 0 eV": 0.37, "0 to 0.3 eV": 0.38, "0 to 1.5 eV": 0.35}, "shares_at_the_fermi_level_percent": {"Ga 4p": 50, "Ca 3d": 18, "Cu 3d": 13, "Ga 4s": 5, "the rest": 14}, "states_at_the_fermi_level_per_eV_per_atom_of_its_element": {"Ca 3d": 0.32, "Cu 3d": 0.11, "Ga 4s": 0.053, "Ga 4p": 0.52}}, "ground_state": {"method": "r²SCAN", "program": "our DFT code", "energy_above_hull_meV_per_atom": 16, "magnetic_order": "none"}, "notes_on_the_results": {"notes": ["Within 1.5 eV of the Fermi level the density of states, per eV and atom and averaged over about 0.1 eV, is highest (0.45) at −0.85 eV. Within 1.5 eV of the Fermi level it is lowest (0.27) at the upper end of that range."]}, "run_times": {"this_property": ["Our DFT code, r²SCAN single point with density of states, 2 runs (14 atoms, 9×9×9 k-mesh, 17×17×17 k-mesh for the density of states): 78 s to 2.4 min each on 16 vCPUs (AMD EPYC).", "Of these, the runs added for the analysis of the shells (methods run: r²SCAN) used 21 vCPU-minutes.", "Of these, the runs added for the analysis of the Fermi level (methods run: r²SCAN) used 38 vCPU-minutes.", "A calculation may also rest on runs that weren't added for it."]}}